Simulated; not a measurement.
{"film": "amorphous Ga–Zn oxide (Ga:Zn = 1:2)", "defect": "an oxygen vacancy", "series": "Oxygen vacancies in amorphous Ga–Zn oxide (Ga:Zn = 1:2), from site to site", "method": "Plane-wave PAW DFT in our DFT code, at the one k-point (¼, ¼, ¼) and at the film's own fixed lattice. r²SCAN found the structures, with the middle of a smooth cutoff at 330 eV in the searches and then at 540 eV. HSE06, DD-PBE0 and HISS are single points at those structures, at 510 eV. DD-PBE0 has 1/ε∞ = 0.302 of exact exchange, by the film's calculated ε∞, and HISS is a double range-separated hybrid. An even number of electrons was relaxed without spin, and then tested for a lower magnetic state in r²SCAN, but in the hybrids only at saddles with a narrow gap. \"HSE06, relaxed\" is no single point, but has each structure converged again in HSE06. At each charge DFT relaxed starting structures about the site, and for a full shell that stayed there a learned potential proposed more. The lowest form at the site was taken, which needn't be the lowest in the cell. Where hops were searched, it then settled, step by step, into any lower minimum that it reaches with its electrons kept, either over less than 0.2 eV or, if that minimum is no hop away, by a way no higher than its lowest hop. Values are for the settled form unless they say otherwise. A vacancy lies at that O site of the perfect film which is left over when all O are matched to those by the least movement, so it can move while trapped electrons stay on some of the same metals. An ionised one often settles at another site, and its main level then includes that move. Annealing, which wasn't done, would let an ionised one find lower sites and the glass close up further about it, and so raise its levels. A formation energy has the Fermi level at the conduction edge, counts O from ½O₂ and H from ½H₂ at rest, and has Kumagai and Oba's correction for a charge's images. A level (q/q′) is the Fermi level at which those charges tie. Levels are counted from the same method's conduction edge in the perfect cell, with its atoms at rest, so a negative one is in the gap and a positive one in the band. That edge is at Γ, from a 2×2×2 mesh. Electrons that spread over more than a quarter of the atoms are the band's, and give no value. Atoms' shares and charges, lengths and harmonic wavenumbers are r²SCAN's. A free energy adds the ideal gas and three modes for each atom that comes or goes, and no other change in the film's vibrations or edges. To see whether the glass itself had relaxed, each full shell's form was undone, with any missing O put back in the best of up to 25 holes. A form one hop away wasn't, and may include such a gain. It's the end of one of the lowest few hops, and others may end lower. In, Ga and Zn count as bonded to O within 2.65, 2.35 and 2.5 Å, and to H within 2.45, 2.2 and 2.25. A bond to O is broken or made if it passes that by 0.15 Å on both sides. Coordinates are in Å from the O, the vacant site, the H or the middle of two H.", "film's_making": "The film is modelled by 7 cubic, periodic and stoichiometric cells of 156 atoms, with no surface and no hydrogen of their own. A learned potential cooled each from a melt, at 30 K/ps from 1,900 to 700 K, at no pressure. Most compositions were cooled more slowly, but those like this one then tend to crystallise. 1 more of this film's cells was dropped for beginning to crystallise. r²SCAN relaxed the cells to zero pressure, though a cube keeps a shear stress of about 1 GPa, and aged them: it put a vacancy (neutral, and +2) or a proton at each O, or a hydride beside each metal atom, relaxed, undid that and relaxed again, and kept any form that was over 0.04 eV lower with no O–O or metal–metal bond. A wider search can still find lower ones. A sputtered or ALD film isn't made so, and its structure may differ.", "known_errors": "At 34 sites r²SCAN's search was repeated with twice the effort and another seed. Of their 60 forms, 49 kept their energy within 0.05 eV. Seven came out lower, by up to 0.4 eV (about 30% of r²SCAN's gap), and four higher, by up to 0.75. Forms in five compositions were relaxed again in cells eight times as large, in r²SCAN at the lower cutoff and with no new search. Some bare vacancies then gave their electrons to the band, and fell by 0.4 to 1.5 eV (30% of r²SCAN's gap or more), so the small cell can hold forms that a film wouldn't. They were all three neutral ones whose filled level lay within 0.3 eV of the conduction edge, three of 13 from there to 0.7, and seven of nine at +1 within 0.6, but none of 13 deeper forms. With electrons kept at the defect, 39 levels moved by 0.05 eV (root mean square; 4% of that gap), and 81 formation energies by 0.06, but 20 others, in which more than five atoms move over 0.5 Å, by 0.18 (15%). At the same structures, 16 r²SCAN levels differed in VASP by 0.04 eV, and 40 formation energies by 0.07 (root mean squares; 3 and 5% of the gap). From each method's conduction edge, 29 levels lay on average 0.57 eV higher in r²SCAN than in the RPA with G₀W₀'s edge, and 0.40 higher in HSE06 (19 and 14% of G₀W₀'s gap). DD-PBE0's and HISS's differed from the RPA's by 2 and 5% of it (root mean squares), though their gaps are 17% wider. Where the ionised vacancy barely stays at its site, how far it settles depends on the search. ", "lab_check": "We found no measured thermodynamic level or formation energy of this defect in an amorphous film, so those and their trends with composition are unchecked. In crystalline ZnO, each method makes the vacancy deep, with no stable +1 charge, as is observed. Its filled level's depth there was 32% (1.0 eV) less than its absorption peak's energy in HSE06, which misses our bar of 0.8 eV, and 9 to 11% less in DD-PBE0 and HISS. With no bar set, 53 neutral vacancies' filled levels in amorphous InGaZnO₄ were compared with the mean optical depths of states in two sorts of transistor, which were put down to vacancies only by comparison with DFT. On average HSE06's were 17 and 31% too shallow, DD-PBE0's 36 and 13% too deep, and HISS's within 15%. HSE06's gap of amorphous InGaZnO₄ is 21% under measured ones, and DD-PBE0's and HISS's are 8 to 9% over.", "cell": {"atoms": "Ga24 Zn48 O84", "side_Å": 12.67, "film's_density_g/cm³": 5.14}, "site": "cell 5, site 116 (Ga2Zn), an O that was chosen at random, apart from its cell's others", "that_O_in_the_perfect_film": {"its_metals_(and_how_many_O_each_has)": "Ga at 1.86 Å (4 O), Ga at 1.88 Å (5 O), Zn at 1.96 Å (4 O)", "Bader_charge_e": -1.31, "electron's_potential_energy_over_the_mean_at_O_eV": -0.17, "atoms_within_3.5_Å_xyz": "O 0.00 0.00 0.00; Ga -0.29 0.39 -1.79; Ga -0.68 -0.03 1.75; Zn 1.83 -0.17 0.69; O 1.02 -0.36 2.53; O 0.67 -1.07 -2.54; O 0.52 2.84 -0.42; O -2.11 0.11 -2.04; O -0.15 1.95 2.33; O -1.56 -1.79 2.15; Ga 1.15 2.75 1.31; O -2.35 0.64 2.18; Zn -0.75 -3.09 0.96; O 2.32 1.34 -1.97; O 3.17 -0.94 -0.42; O 2.63 1.59 1.42; O -1.51 -2.91 -0.91; Zn -2.81 -1.54 -1.24"}, "cell's_gap_eV": {"r²SCAN": 1.56, "HSE06": 2.77, "DD-PBE0": 3.98, "HISS": 3.66, "HSE06, relaxed": 2.79}, "calculated_static_permittivity_in_the_correction": 10.6, "charges": [{"charge": "+2", "starting_structures": "29, of which 4 went to another place or bonding", "has_settled_at_another_O_site": {"its_metals_(and_how_many_O_each_has)": "Ga at 1.90 Å (5 O), Zn at 1.92 Å (4 O), Zn at 2.02 Å (4 O), Zn at 2.30 Å (5 O)", "Bader_charge_e": -1.3, "electron's_potential_energy_over_the_mean_at_O_eV": 0.08}, "from_the_chosen_site_Å": 2.75, "film's_change": {"furthest_move": "O by 2.87 Å", "move_over_0.5_Å": "5 O and 3 Zn", "bonds_broken": "1 Ga–O and 6 Zn–O", "bonds_made": "1 Ga–O and 5 Zn–O"}, "atoms_within_3.5_Å_xyz": "O -0.93 1.78 -0.07; Zn 0.32 -1.89 0.75; O 1.03 0.50 1.83; Ga -2.01 0.56 -1.02; Zn 2.30 0.88 0.38; Zn -0.17 1.97 1.75; O 1.58 1.86 -1.20; O -2.45 -1.19 -0.44; O 0.11 -2.58 -1.00; Zn 0.81 0.68 -2.65; O -1.10 0.41 -2.64; O -1.10 -1.88 2.10; Ga 0.02 2.96 -1.08; O 3.26 -0.77 -0.31; Zn -1.31 -0.21 3.14; O 1.73 -2.02 2.16; Zn -1.75 -2.50 -1.66", "formation_energy_eV": {"r²SCAN": 3.51, "HSE06": 3.86, "DD-PBE0": 4.97, "HISS": 4.93, "HSE06, relaxed": 3.87}, "of_which_the_images'_correction_in_r²SCAN_eV": 0.43, "formation_energy_at_the_chosen_site,_before_it_settles_eV": {"r²SCAN": 4.73, "HSE06": 5.18, "DD-PBE0": 6.32, "HISS": 6.27, "HSE06, relaxed": 5.19}}, {"charge": "+1", "starting_structures": "4, of which 1 gave electrons to the conduction band", "trapped_electrons": {"of_the_highest_filled_level": "Ga with 4 O has 26% (and gains 0.47 e), Zn with 4 O has 8% (and gains 0.08 e), Zn with 3 O has 4% (and gains 0.05 e)", "closest_of_those_metals": "Ga–Zn at 2.87 Å, against 2.73 in the perfect film"}, "film's_change": {"furthest_move": "O by 1.32 Å", "move_over_0.5_Å": "5 O, 5 Zn and 1 Ga", "bonds_broken": "1 Ga–O and 6 Zn–O", "bonds_made": "1 Ga–O and 5 Zn–O"}, "trapped_electrons'_Kohn–Sham_level_eV": {"r²SCAN": -0.54, "HSE06": -1.08, "DD-PBE0": -2.11, "HISS": -1.54, "HSE06, relaxed": -1.26}, "formation_energy_eV": {"r²SCAN": 4.9, "HSE06": 5.11, "DD-PBE0": 5.76, "HISS": 5.93, "HSE06, relaxed": 5.11}, "of_which_the_images'_correction_in_r²SCAN_eV": 0.13}, {"charge": "0", "starting_structures": "26, of which 1 gave electrons to the conduction band", "trapped_electrons": {"of_the_highest_filled_level": "Zn with 3 O has 16% (and gains 0.53 e), Ga with 3 O has 14% (and gains 0.68 e)", "closest_of_those_metals": "Zn–Ga at 2.52 Å, against 2.73 in the perfect film"}, "film's_change": {"furthest_move": "O by 1.30 Å", "move_over_0.5_Å": "4 O, 3 Zn and 1 Ga", "bonds_broken": "1 Ga–O and 1 Zn–O", "bonds_made": "1 Ga–O and 6 Zn–O"}, "atoms_within_3.5_Å_xyz": "Zn 1.46 0.10 0.30; Ga -0.48 -0.16 1.88; Ga -0.10 0.52 -2.31; O 1.54 1.14 -1.61; O -1.91 0.31 -1.97; O 0.66 -1.15 -2.64; O 0.50 2.98 -0.16; O -2.17 0.61 2.20; Zn -2.63 -1.33 -1.19; O 3.11 -0.75 -0.46; O -1.58 -1.88 2.15; Zn -0.74 -3.13 0.97; O 2.59 1.57 1.46; O -1.52 -2.87 -0.92; O -0.09 2.17 2.62; Ga 1.19 2.83 1.55", "trapped_electrons'_Kohn–Sham_level_eV": {"r²SCAN": -1.35, "HSE06": -2.16, "DD-PBE0": -3.26, "HISS": -2.79, "HSE06, relaxed": -2.16}, "formation_energy_eV": {"r²SCAN": 4.24, "HSE06": 4.11, "DD-PBE0": 4.21, "HISS": 4.53, "HSE06, relaxed": 4.11}, "a_lower_form_one_hop_away": {"hop": "the vacancy moves", "barrier_in_r²SCAN_eV": 1.4, "formation_energy_eV": {"r²SCAN": 3.86, "HSE06": 3.69, "DD-PBE0": 3.8, "HISS": 4.13, "HSE06, relaxed": 3.68}}}], "level_(+2/0)_from_the_conduction_edge_eV": {"r²SCAN": 0.36, "HSE06": 0.13, "DD-PBE0": -0.38, "HISS": -0.2, "HSE06, relaxed": 0.12}, "that_level_with_the_lower_forms_one_hop_away_eV": {"r²SCAN": 0.18, "HSE06": -0.08, "DD-PBE0": -0.58, "HISS": -0.4, "HSE06, relaxed": -0.1}, "stable_charge_at_the_conduction_edge,_before_any_hop": {"r²SCAN": "+2", "HSE06": "+2", "DD-PBE0": "0", "HISS": "0", "HSE06, relaxed": "+2"}, "those_methods_agree_on_it": false, "levels_with_every_charge_at_the_chosen_site_eV": {"(+2/0)": {"r²SCAN": -0.24, "HSE06": -0.53, "DD-PBE0": -1.05, "HISS": -0.87, "HSE06, relaxed": -0.54}, "(+2/+1)": {"r²SCAN": 0.17, "HSE06": -0.06, "DD-PBE0": -0.55, "HISS": -0.34, "HSE06, relaxed": -0.08}, "(+1/0)": {"r²SCAN": -0.66, "HSE06": -1.0, "DD-PBE0": -1.55, "HISS": -1.4, "HSE06, relaxed": -1.0}}, "correlation_energy_U_there,_the_second_electron's_level_less_the_first's_eV": {"r²SCAN": -0.83, "HSE06": -0.94, "DD-PBE0": -1.0, "HISS": -1.06, "HSE06, relaxed": -0.92}, "notes": ["At charge +2, it settled further once its search was pooled with another in this cell.", "At charge +2, the film doesn't go back once the defect is undone, but in r²SCAN stays 0.09 eV over where it began.", "At charge +1, in r²SCAN, the highest filled level lies over the conduction edge or within 0.6 eV of it, so in a larger cell the band may take its electrons.", "In HSE06 and relaxed HSE06, the other charge is the stable one after that hop."], "note_on_the_runs": "A run of rough relaxations has up to four, with the time of all and the steps of the longest.", "run_times": ["rough r²SCAN relaxations of a search, in our DFT code, 48 runs (155 to 156 atoms): 55 to 5,716 s each on 4 vCPUs (AMD EPYC, AMD EPYC 9755, Intel Xeon).", "relaxations with a learned potential, and not DFT, 2 runs (155 atoms): 6 to 7 s each on one shared H100.", "r²SCAN relaxation and single point, in our DFT code, 7 runs (155 to 156 atoms): 117 to 376 s each on 8 vCPUs (AMD EPYC, AMD EPYC 9755, Intel Xeon).", "single points in HSE06, DD-PBE0, HISS, with the search for lower states, in our DFT code, 5 runs (155 to 156 atoms): 35 to 103 s each on one H100.", "HSE06 relaxation and single point, in our DFT code, 5 runs (155 to 156 atoms): 19 to 44 s each on one H100.", "the molecule O₂ in each method, in our DFT code (2 atoms): 43 s on one H200.", "r²SCAN force constants by finite differences, in our DFT code (156 atoms): 254 s on 8 vCPUs (Intel Xeon).", "single points in r²SCAN, HSE06, DD-PBE0, HISS, with the search for lower states, in our DFT code (156 atoms): 116 s on one H100.", "single points in HSE06, with the search for lower states, in our DFT code (156 atoms): 42 s on one H100."]}